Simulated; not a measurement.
{"formula": "MnSe2", "space_group": "Cmce", "property": "band gap", "method": {"name": "HSE06, without phonons or spin–orbit coupling", "program": "dft", "known_error": "In our tests HSE06 and r²SCAN disagreed on which magnets are half-metals, as on Co₂MnSi and Co₂FeSi, and we have no test of one spin's gap against measurement."}, "notes": ["HSE06 exaggerates a metal's splitting of the spins, and can make a half-metal of one that really has no such gap, or no moments.", "The calculation keeps the crystal's symmetry, so it could miss a gap that needs orbitals or charges to order, or atoms to pair.", "The remaining notes are on the crystal's structure and ground state.", "Without a U, r²SCAN+rVV10 can turn an insulating sulfide or selenide with moments into a metal, as r²SCAN did GaV₄S₈ in our tests, though most such metals had no gap in HSE06 either.", "r²SCAN+rVV10 can give a metal moments that are too large, or that the real one lacks, and can choose the wrong order.", "r²SCAN's large moments on Mn made several metals' volumes over 5% too large in our tests."], "values": {"band_gap_eV": 0.0, "gap_of_one_spin_eV": 1.63}, "structure": {"cell": {"a": 3.573, "b": 6.135, "c": 11.719}, "sites": [["Mn", "4a", 0, 0, 0], ["Se", "8f", 0, 0.1664, 0.381]], "relaxed_in": "r²SCAN+rVV10", "starting_structure": "a calculated one from the Alexandria database"}, "ground_state": {"method": "r²SCAN+rVV10", "program": "dft", "energy_above_hull_meV_per_atom": 7, "band_gap_eV": 0.0, "magnetic_order": "ferromagnetic"}, "notes_on_the_results": {"notes": ["It is a half-metal in HSE06: the minority spin has a gap of 1.63 eV, with the Fermi level about 0.2 eV above the gap's lower edge.", "In r²SCAN+rVV10 it isn't a half-metal.", "The remaining notes are on the crystal's structure and ground state.", "The crystal lies 7 meV per atom above another structure of this formula, one built by analogy with a form of VSe₂, in space group P-3m1."]}, "run_times": {"this_property": ["HSE06 single point with band energies, 2 runs (6 atoms, 128 k-points, bands at 6 k-points, spin-polarised): 41 to 42 s each on 16 vCPUs (AMD EPYC).", "PBEsol+U single point, 6 runs (6 atoms, 32 k-points, spin-polarised): 8 to 13 s each on 4 vCPUs (Intel Xeon), summing to 67 s.", "PBEsol+U search for the lowest filling of the orbitals (6 atoms, 32 k-points, spin-polarised, light settings): 5 s on 4 vCPUs (Intel Xeon).", "Together these used 27 vCPU-minutes."]}}